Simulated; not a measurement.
{"formula": "YCoO3", "space_group": "Pnma", "property": "refractive index and optical absorption", "method": {"name": "r²SCAN+U by independent particles, moved to HSE06's gap, without excitons, local fields, phonons or spin–orbit coupling", "program": "dft"}, "notes": ["The onsets share the error of HSE06's gap. In our tests on eight compounds of Cr, Fe, Co or Ni without moments, HSE06's gap was always wider than the measured one, by 0.5 to 2.3 eV, about as much as it lay above plain r²SCAN's.", "Coordinates of k are in the reciprocal axes of the conventional cell.", "The remaining notes are on the crystal's structure and ground state.", "A real form can lie above another if it is made at high pressure or temperature. DFT can also misrank two forms, as r²SCAN puts rutile above anatase, and hcp Co above bcc.", "In a compound of low-spin Fe, Co or Ni without moments, the gap in r²SCAN+U can be too wide as well as too narrow."], "caution": "Some of these results are doubtful; see the notes after them.", "structure": {"cell": {"a": 5.405, "b": 7.372, "c": 5.144}, "sites": [["Y", "4c", 0.0678, 0.25, 0.4825], ["Co", "4a", 0, 0, 0], ["O", "4c", 0.4737, 0.25, 0.5961], ["O", "8d", 0.2004, 0.5488, 0.6956]], "relaxed_in": "r²SCAN+U (U = 2.3 eV on Co)", "starting_structure": "a calculated one from the Materials Project"}, "values": {"refractive_index_at_long_wavelengths": 2.34, "electronic_permittivity": 5.47, "refractive_index_at_589_nm": 2.47, "refractive_index_at_589_nm_by_polarisation": {"along a": 2.5, "along b": 2.45, "along c": 2.46}, "birefringence_at_long_wavelengths": 0.045, "birefringence_at_589_nm": 0.056, "abbe_number": 12, "onset_of_direct_absorption_at_1_per_μm_eV": 3.28, "onset_above_band_gap_eV": 0.1, "onset_of_direct_absorption_at_10_per_μm_eV": 3.48, "direct_absorption_at_589_nm_per_μm": 0, "efficiency_of_an_ideal_solar_cell_0.5_μm_thick_by_direct_absorption_percent": 2.5}, "ground_state": {"method": "r²SCAN+U", "program": "dft", "energy_above_hull_meV_per_atom": 17, "magnetic_order": "none"}, "notes_on_the_results": {"notes": ["The shift to HSE06's gap, of 1.24 eV, is probably set by d or f levels. It would then be false for the other transitions, and this spectrum far from the real one.", "Every transition is moved up by 1.24 eV, which makes the least direct gap 3.19 eV, as in HSE06. That is also its band gap, to within 0.02 eV.", "The transition across r²SCAN+U's least direct gap, at a point near k = (0, 0.19, 0), is weak: its Kane energy 2|p|²/m is 0.04 eV, as a mean over polarisations (0.00 along a, 0.00 along b and 0.11 along c). The first transition at that point whose mean Kane energy is 1 eV or more lies 0.53 eV higher.", "The polarisations' onsets lie close together: their spread, from where one reaches 1 per μm to where all do, is 0.07 eV.", "Up to 10 eV, the mean ε₂, smoothed by 0.1 eV, has peaks of 5.9 at 4.3 eV and 4.4 at 7.3 eV.", "Sunlight (AM1.5G) offers 1.1 mA/cm² above the band gap of 3.18 eV, of which a film 500 nm thick on a mirror, with no reflection at its front, absorbs 0.9. With only the radiative loss of a perfect absorber with that gap, a film's efficiency would be 2.5%.", "If this gap lies between the filled and the empty d levels of Co, HSE06 may overstate it, since in pyrite it sets such levels over 1 eV farther apart than GW does (Zhang and Jiang, 2021, Front. Chem. 9, 747972). The onsets would then be too high, and the index too low.", "The remaining notes are on the crystal's structure and ground state.", "The crystal's relaxation began in space group P-1 with 20 atoms in the primitive cell, and ended within 0.03 Å of the higher symmetry of space group Pnma.", "The crystal lies 17 meV per atom above another structure of this formula, one from our own calculations in space group P2_1/m."], "on_the_method": {"known_error": "In our test on pyrite, in which so large a shift was set by d levels, this method put the edge of absorption over 1 eV too high."}}, "run_times": {"this_property": ["HSE06 single point with band energies (20 atoms, 54 k-points, bands at 10 k-points): 30 s on 16 vCPUs (AMD EPYC).", "r²SCAN+U single point with independent-particle optics (20 atoms, 200 k-points, 100-point k-mesh for the optics, 182 bands, k·p interpolation between the k-points): 2.1 min on 4 vCPUs (AMD EPYC).", "r²SCAN+U single point with independent-particle optics (20 atoms, 200 k-points, 1 k-point for the optics, 67 empty bands): 47 s on 4 vCPUs (AMD EPYC).", "Together these used 20 vCPU-minutes."]}}